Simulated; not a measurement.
{"formula": "C6H4CuN6O4", "space_group": "C2/m", "property": "electric field gradients and quadrupole couplings", "method": {"name": "r²SCAN+rVV10", "program": "dft", "known_error": "In our tests on 74 crystals, none a known magnet or with a U, 83 quadrupole couplings lay typically 10% from the measured ones, but small ones can be far off, and in four salts with nearly degenerate d orbitals Fe's Mössbauer splittings were mostly 1.6 to 3 times too large."}, "notes": ["The gradients are for atoms at rest. Vzz is the tensor's principal value of largest size. A coupling is the size of eQVzz/h, for the isotope's tabulated quadrupole moment Q (Stone, IAEA, INDC(NDS)-0833, 2021). A site's number counts its element's sites in the structure's order.", "The gradients are those of the magnetic state, whose order, uneven filling of the orbitals or slight distortion can give a site a gradient or an asymmetry that the structure's symmetry forbids. Where it makes a site's atoms differ, the largest is given. An NQR line leaves out the hyperfine field of that order, which would split it.", "Our tests had no ²H, and no ¹⁴N in a molecule. Where water or a CH₃, NH₃ or NH₄ group turns, a measured coupling is an average, and can be far smaller.", "The remaining notes are on the crystal's structure and ground state.", "Without a U, the gap in r²SCAN+rVV10 of a compound with moments on an open d shell can be several times too narrow.", "r²SCAN+rVV10 can choose the wrong magnetic order, or give one to a crystal that really has none."], "caution": "Some of these results are doubtful; see the notes after them.", "values": {"sites": {"Cu": {"Vzz_1e21_V_per_m2": -7.48, "asymmetry": 0.02, "Vzz_axis": "at 83° to its shortest bond (to N)", "isotope": "63Cu", "quadrupole_coupling_size_MHz": 39.8, "highest_NQR_line_MHz": 19.9}, "C1": {"Vzz_1e21_V_per_m2": 2.53, "asymmetry": 0.32}, "C2": {"Vzz_1e21_V_per_m2": 2.55, "asymmetry": 0.32}, "C3": {"Vzz_1e21_V_per_m2": -2.12, "asymmetry": 0.93}, "C4": {"Vzz_1e21_V_per_m2": 2.23, "asymmetry": 0.99}, "O1": {"Vzz_1e21_V_per_m2": -21.8, "asymmetry": 0.75, "isotope": "17O", "quadrupole_coupling_size_MHz": 13.5, "highest_NQR_line_MHz": 3.71}, "O2": {"Vzz_1e21_V_per_m2": -21.6, "asymmetry": 0.81, "isotope": "17O", "quadrupole_coupling_size_MHz": 13.3, "highest_NQR_line_MHz": 3.64}, "N1": {"Vzz_1e21_V_per_m2": -1.98, "asymmetry": 0.17, "isotope": "14N", "quadrupole_coupling_size_MHz": 0.979, "highest_NQR_line_MHz": 0.776}, "N2": {"Vzz_1e21_V_per_m2": -2.0, "asymmetry": 0.64, "isotope": "14N", "quadrupole_coupling_size_MHz": 0.987, "highest_NQR_line_MHz": 0.9}, "N3": {"Vzz_1e21_V_per_m2": 6.7, "asymmetry": 0.45, "isotope": "14N", "quadrupole_coupling_size_MHz": 3.31, "highest_NQR_line_MHz": 2.86}, "N4": {"Vzz_1e21_V_per_m2": 6.65, "asymmetry": 0.57, "isotope": "14N", "quadrupole_coupling_size_MHz": 3.29, "highest_NQR_line_MHz": 2.94}, "H1": {"Vzz_1e21_V_per_m2": 2.97, "asymmetry": 0.06, "isotope": "2H", "quadrupole_coupling_size_MHz": 0.205, "highest_NQR_line_MHz": 0.157}, "H2": {"Vzz_1e21_V_per_m2": 2.92, "asymmetry": 0.06, "isotope": "2H", "quadrupole_coupling_size_MHz": 0.202, "highest_NQR_line_MHz": 0.154}}}, "structure": {"cell": {"a": 18.744, "b": 7.639, "c": 7.187, "beta": 107.51}, "sites": [["Cu", "4e", 0.25, 0.25, 0], ["C", "4i", 0.0476, 0, 0.7783], ["C", "4i", 0.3169, 0, 0.5309], ["C", "8j", 0.0943, 0.1457, 0.822], ["C", "8j", 0.1939, 0.354, 0.5917], ["O", "8j", 0.0632, 0.1424, 0.3385], ["O", "8j", 0.1667, 0.3575, 0.1825], ["N", "4i", 0.031, 0, 0.3035], ["N", "4i", 0.3293, 0, 0.7328], ["N", "8j", 0.1645, 0.0895, 0.8876], ["N", "8j", 0.2113, 0.4104, 0.7742], ["H", "8j", 0.0805, 0.2828, 0.8092], ["H", "8j", 0.1879, 0.2173, 0.5536]], "relaxed_in": "r²SCAN+rVV10", "starting_structure": "a measured one from the Crystallography Open Database"}, "ground_state": {"method": "r²SCAN+rVV10", "program": "dft", "energy_above_hull_meV_per_atom": 557, "magnetic_order": "antiferromagnetic"}, "notes_on_the_results": {"notes": ["Among the atoms of Cu, Vzz lies along 2 different directions.", "By Löwdin's projections, Cu's d orbitals hold 9.31 electrons, and dxy + dx²−y² − (dxz + dyz)/2 − dz² is −0.54, with z along the axis of Vzz. These counts move charge from anions to cations, so they compare only between sites with like neighbours, and to about 0.03 electron. A positive imbalance makes Vzz more positive, but uneven p orbitals, which aren't counted, often outweigh it.", "Where the asymmetry is near 1, Vzz's sign and axis say little."]}, "run_times": {"this_property": ["r²SCAN+rVV10 single point with electric field gradients (42 atoms, 84 k-points, spin-polarised): 1.7 min on 16 vCPUs (AMD EPYC).", "r²SCAN+rVV10 single point (42 atoms, 84 k-points, spin-polarised): 2.1 min on 16 vCPUs (AMD EPYC).", "Together these used 61 vCPU-minutes."]}}